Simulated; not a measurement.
{"formula": "Ba3Bi2MnO9", "space_group": "P-3m1", "property": "band gap", "method": {"name": "HSE06, without phonons or spin–orbit coupling", "program": "dft", "known_error": "In our tests HSE06 left no gap in two magnets that are measured to have one of about 1 eV or more."}, "notes": ["The calculation keeps the crystal's symmetry, so it could miss a gap that needs orbitals or charges to order, or atoms to pair.", "The remaining notes are on the crystal's structure and ground state.", "A non-collinear magnetic order, of which none was calculated, may be lower.", "r²SCAN+U can choose the wrong magnetic order, or give one to a crystal that really has none."], "caution": "The crystal's structure or ground state is in some doubt; see the notes after the results.", "values": {"band_gap_eV": 0.0, "sizes_of_the_largest_moments_within_atomic_spheres_μB": {"Mn": 3.3}}, "structure": {"cell": {"a": 5.937, "c": 7.298}, "sites": [["Ba", "1a", 0, 0, 0], ["Ba", "2d", "1/3", "2/3", 0.3387], ["Bi", "2d", "1/3", "2/3", 0.8199], ["Mn", "1b", 0, 0, 0.5], ["O", "3e", 0.5, 0, 0], ["O", "6i", 0.1584, 0.8416, 0.6577]], "relaxed_in": "r²SCAN+U (U = 1.7 eV on Mn)", "starting_structure": "a calculated one from the Open Quantum Materials Database"}, "ground_state": {"method": "r²SCAN+U", "program": "dft", "energy_above_hull_meV_per_atom": 41, "band_gap_eV": 0.0, "band_gap_with_spin_orbit_eV": 0.0, "magnetic_order": "antiferromagnetic"}, "notes_on_the_results": {"notes": ["The remaining notes are on the crystal's structure and ground state.", "In its magnetic order, a distortion strains the crystal by up to 0.3% and shifts atoms by up to 0.03 Å, which is averaged out in the structure that is given.", "The crystal comes out as a metal with its U, which suits insulators: a U favours moments, and an order of charges or orbitals that would open a gap can be missed."]}, "run_times": {"this_property": ["HSE06 single point with band energies, 2 runs (30 atoms, 45 k-points, bands at 11 k-points, spin-polarised): 1.9 to 2.4 min each on 32 vCPUs (AMD EPYC).", "PBEsol+U single point, 6 runs (30 atoms, 9 k-points, spin-polarised): 11 to 16 s each on 4 vCPUs (AMD EPYC), summing to 80 s.", "PBEsol+U search for the lowest filling of the orbitals (30 atoms, 9 k-points, spin-polarised, light settings): 12 s on 4 vCPUs (AMD EPYC).", "Together these used 2.4 vCPU-hours."]}}